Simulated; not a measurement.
{"formula": "HfTi2Co4As4", "space_group": "Pm", "property": "band gap", "method": {"name": "HSE06, without phonons or spin–orbit coupling", "program": "dft", "known_error": "In our tests HSE06 closed several narrow gaps, of up to 0.3 eV, and an optical one of 0.75 eV. A zero can also be false where the real crystal has a lower symmetry."}, "notes": ["The run keeps the crystal's symmetry, so it could miss a gap that needs orbitals or charges to order.", "The remaining notes are on the crystal's structure and ground state.", "r²SCAN puts the magnetic metals Cr, Fe and Co too low in energy beside many of their compounds, so one that has been made can seem unstable, most of all where that element is among its competing phases.", "r²SCAN can give a metal moments that are too large, or that the real one lacks, and can choose the wrong order."], "caution": "The crystal's structure or ground state is in some doubt; see the notes after the results.", "structure": {"cell": {"a": 6.124, "b": 3.78, "c": 7.013, "beta": 90.71}, "sites": [["Hf", "1a", 0, 0, 0], ["Ti", "1b", 0.046, 0.5, 0.6189], ["Ti", "1b", 0.5341, 0.5, 0.4903], ["Co", "1a", 0.3601, 0, 0.7432], ["Co", "1a", 0.8701, 0, 0.3671], ["Co", "1b", 0.1435, 0.5, 0.2522], ["Co", "1b", 0.6766, 0.5, 0.8573], ["As", "1a", 0.2546, 0, 0.4141], ["As", "1a", 0.7459, 0, 0.6781], ["As", "1b", 0.309, 0.5, 0.9376], ["As", "1b", 0.7549, 0.5, 0.1861]], "relaxed_in": "r²SCAN", "starting_structure": "a calculated one from the Open Quantum Materials Database"}, "values": {"band_gap_eV": 0.0}, "ground_state": {"method": "r²SCAN", "program": "dft", "energy_above_hull_meV_per_atom": 110, "band_gap_eV": 0.0, "band_gap_with_spin_orbit_eV": 0.0, "magnetic_order": "antiferromagnetic", "kind_of_order_is_decided_in_this_method": false}, "notes_on_the_results": {"notes": ["The remaining notes are on the crystal's structure and ground state.", "The magnetic order is undecided, since the lowest states are too close to rank with confidence."]}, "run_times": {"this_property": ["HSE06 single point with band energies (22 atoms, 70 k-points, bands at 13 k-points, spin-polarised): 5.6 min on 32 vCPUs (Intel Xeon).", "HSE06 single point (22 atoms, 70 k-points, spin-polarised): 2.9 min on 32 vCPUs (Intel Xeon).", "Together these used 4.6 vCPU-hours."]}}